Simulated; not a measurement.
{"formula": "Ru2TiGa", "space_group": "P4/mmm", "property": "relaxed structure and formation energy", "method": {"name": "r²SCAN", "program": "dft", "known_error": "On alloys and other crystals with few anions or none in our tests, it missed measured formation enthalpies by 0.05 eV per atom and volumes by 1.5% on average. Its competing phases and elements may have used any of our builds. Put on one zero, their energies agreed within 0.13 meV per atom in nine of ten, but about one magnetic run in fifty ended in another state."}, "notes": ["A learned potential took the relaxation's first steps, and DFT finished it. No distortion of lower symmetry was looked for, except any that an order of spins or orbitals brings, so the crystal may be unstable against one.", "The hull is built from a list of measured and predicted phases of these elements, in the same method. Most of those were relaxed by a learned potential and then loosely by DFT, which in a few left the potential's cell as it was.", "In our tests the cohesive energies of 22 transition metals missed by 0.4 eV per atom on average, and a compound carries its elements' errors in proportion.", "The states at the Fermi level are averaged over about 0.1 eV.", "The formation energy is relative to hcp Ru, ω-Ti (lower in r²SCAN than its usual form) and α-Ga."], "values": {"formation_energy_eV_per_atom": -0.667, "energy_above_hull_meV_per_atom": 15, "cohesive_energy_eV_per_atom": 5.7, "band_gap_eV": 0.0, "states_at_fermi_level_per_eV_per_atom": 0.6, "unenhanced_sommerfeld_coefficient_mJ_per_K2_per_mol_of_atoms": 1.42, "density_g_per_cm3": 9.58, "volume_Å3_per_atom": 13.85, "magnetic_order": "none", "dimensions_of_bonding": 3, "is_polar": false, "nearest_neighbours_Å": {"Ru–Ga": 2.62, "Ru–Ti": 2.62}, "neighbours": {"Ru": "4 Ti at 2.62 Å, 4 Ga at 2.62 Å and 6 Ru (4 at 3.00 and 2 at 3.08 Å)", "Ti": "8 Ru at 2.62 Å, 4 Ga at 3.00 Å and 2 Ti at 3.08 Å", "Ga": "8 Ru at 2.62 Å, 4 Ti at 3.00 Å and 2 Ga at 3.08 Å"}, "lowest_mixture_of_other_formulas": [{"formula": "Ti2Ru3Ga", "space_group": "P-3m1", "share_of_atoms": 0.6, "formation_energy_eV_per_atom": -0.754, "structure_is_by_analogy": true}, {"formula": "TiRu4Ga3", "space_group": "I4/mmm", "share_of_atoms": 0.4, "formation_energy_eV_per_atom": -0.538, "structure_is_from": "Alexandria"}], "energy_above_that_mixture_meV_per_atom": 1}, "structure": {"cell": {"a": 4.239, "c": 3.082}, "sites": [["Ru", "2e", 0, 0.5, 0.5], ["Ti", "1a", 0, 0, 0], ["Ga", "1c", 0.5, 0.5, 0]], "relaxed_in": "r²SCAN", "before_relaxation": {"source": "a calculated one from the Open Quantum Materials Database", "space_group": "P4/mmm", "cell": {"a": 4.264, "c": 3.101}, "sites": [["Ru", "2e", 0, 0.5, 0.5], ["Ti", "1a", 0, 0, 0], ["Ga", "1c", 0.5, 0.5, 0]]}}, "notes_on_the_results": {"notes": ["The crystal lies 15 meV per atom above another structure of this formula, one from the Materials Project in space group Fm-3m. That structure has a formation energy of −0.682 eV per atom and 13.9 Å³ per atom, and is listed with 4 atoms in its primitive cell. On its own mesh of k-points, that structure's gap is zero in r²SCAN.", "No lower state came from starting with parallel spins."]}, "run_times": {"relaxation_and_ground_state": ["The learned potential PET-MAD, first guess at the structure, which DFT may not use (4 atoms): 8 s on 4 vCPUs (AMD EPYC).", "r²SCAN single point, 4 runs (4 atoms): from 5 s (588 k-points, light settings) to 8 s (588 k-points, spin-polarised, light settings) on 4 vCPUs (AMD EPYC), summing to 26 s.", "r²SCAN relaxation (4 atoms, 648 k-points, 5 steps): 9 s on 4 vCPUs (AMD EPYC).", "r²SCAN relaxation (4 atoms, 3,630 k-points, 5 steps): 12 s on 16 vCPUs (AMD EPYC).", "r²SCAN single point with band energies (4 atoms, 784 k-points, bands at 354 k-points): 9 s on 4 vCPUs (AMD EPYC).", "Together these used 6.7 vCPU-minutes."]}}